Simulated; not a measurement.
{"formula": "CaIn2ZrO6", "space_group": "R3", "property": "dielectric response", "method": {"name": "r²SCAN perturbation theory, at 0 K", "program": "dft", "known_error": "In our tests against measurements, in r²SCAN, electronic permittivities under 5, in transition metals' compounds, were typically 10% off (4 crystals), and static ones under 20 were 4% off (85, mostly measured at room temperature)."}, "notes": ["The indices and the reflectance, at normal incidence, hold well below the gap and above the vibrations, and the polarisability is by Clausius and Mossotti's relation. A single permittivity is a mean over directions, and the single index and the reflectance follow from the mean electronic permittivity. The principal indices are listed lowest first, and the birefringence is their spread.", "Tensors have x along a and y in the plane of a and b, and a Born tensor is that of the atom at its site's listed position, with a row for each direction of the field. An element's sites are numbered in the structure's order.", "The listed frequencies are harmonic, at Γ and transverse, with each degenerate set given once. Stability away from Γ wasn't calculated.", "The static permittivity is for a cell that keeps its shape, so it leaves out any part from a piezoelectric strain.", "The remaining notes are on the crystal's structure and ground state.", "The gap in r²SCAN is typically 20 to 30% too narrow, by our tests."], "caution": "Some of these results are doubtful; see the notes after them.", "structure": {"cell": {"a": 5.564, "c": 14.743}, "sites": [["Ca", "3a", 0, 0, 0], ["In", "3a", 0, 0, 0.2178], ["In", "3a", 0, 0, 0.7195], ["Zr", "3a", 0, 0, 0.5087], ["O", "9b", 0.0051, 0.3155, 0.1171], ["O", "9b", 0.0658, 0.6928, 0.2772]], "relaxed_in": "r²SCAN", "starting_structure": "a calculated one from the Alexandria database"}, "values": {"static_permittivity": 13.8, "electronic_permittivity": 4.15, "ionic_permittivity": 9.64, "refractive_index": 2.04, "principal_refractive_indices": [1.997, 2.055, 2.055], "birefringence": 0.059, "reflectance_below_the_gap": 0.116, "electronic_polarisability_Å3_per_formula_unit": 16.1, "static_permittivity_tensor": [[13.2, 0, 0], [0, 13.2, 0], [0, 0, 14.9]], "electronic_permittivity_tensor": [[4.22, 0, 0], [0, 4.22, 0], [0, 0, 3.99]], "born_charges_e": [{"site": "Ca", "mean": 2.5, "tensor": [[2.55, 0.09, 0], [-0.09, 2.55, 0], [0, 0, 2.41]]}, {"site": "In1", "mean": 3.31, "tensor": [[3.56, -0.2, 0], [0.2, 3.56, 0], [0, 0, 2.79]]}, {"site": "In2", "mean": 3.44, "tensor": [[3.24, -0.02, 0], [0.02, 3.24, 0], [0, 0, 3.85]]}, {"site": "Zr", "mean": 4.98, "tensor": [[5.18, 0.28, 0], [-0.28, 5.18, 0], [0, 0, 4.56]]}, {"site": "O1", "mean": -2.41, "tensor": [[-2.28, -0.43, -0.59], [-0.35, -2.8, -0.41], [-0.73, -0.49, -2.16]]}, {"site": "O2", "mean": -2.33, "tensor": [[-2.7, 0.17, 0.28], [0.19, -1.91, 0.28], [0.19, 0.35, -2.38]]}], "infrared_active_frequencies_cm-1": [133, 172, 195, 209, 237, 244, 264, 298, 300, 351, 379, 409, 433, 445, 480, 551, 600, 631], "permittivity_that_each_adds": [0.0, 0.05, 0.01, 0.11, 2.14, 0.42, 0.4, 0.68, 2.15, 0.0, 0.48, 2.02, 0.77, 0.02, 0.35, 0.04, 0.01, 0.01], "other_optical_frequencies_cm-1": [], "highest_polar_longitudinal_frequency_cm-1": 650}, "ground_state": {"method": "r²SCAN", "program": "dft", "energy_above_hull_meV_per_atom": 62, "magnetic_order": "none"}, "notes_on_the_results": {"notes": ["The k-mesh may be coarse for the vibrations. It wasn't refined further, since a small error in their forces would change the static permittivity by under 4%.", "Of the 9.64 that the ions add to the mean permittivity, 2.15 comes from the vibration at 300 cm⁻¹ (kinetic energy 80% O), 2.14 from that at 237 cm⁻¹ (44% O, 30% Ca and 24% In) and 2.02 from that at 409 cm⁻¹ (91% O). The lowest vibration that adds 0.1 or more is at 209 cm⁻¹ (40% In, 30% Zr and 20% Ca), and adds 0.11. The polar vibrations' mean frequency, weighted by what each adds and taken over inverse squares, is 300 cm⁻¹.", "The lowest optical vibration's kinetic energy is 69% In and 23% Zr, and the highest one's 100% O."]}, "run_times": {"this_property": ["r²SCAN DFPT Γ-point phonons, permittivity and Born charges with their ground state (10 atoms, 4×4×4 k-mesh, further k-points of its own for the field's response): 30 s on 16 vCPUs (Intel Xeon)."]}}